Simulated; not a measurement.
{"formula": "SrPd4In8", "space_group": "I4/mmm", "property": "relaxed structure and formation energy", "method": {"name": "r²SCAN", "program": "dft", "known_error": "On alloys and other crystals with few anions or none in our tests, it missed measured formation enthalpies by 0.05 eV per atom and volumes by 1.5% on average. Its competing phases and elements may have used any of our builds. Put on one zero, their energies agreed within 0.13 meV per atom in nine of ten, but about one magnetic run in fifty ended in another state."}, "notes": ["A learned potential took the relaxation's first steps, and DFT finished it. No distortion of lower symmetry was looked for, except any that an order of spins or orbitals brings, so the crystal may be unstable against one.", "The hull is built from a list of measured and predicted phases of these elements, in the same method. Most of those were relaxed by a learned potential and then loosely by DFT, which in a few left the potential's cell as it was.", "In our tests the cohesive energies of 22 transition metals missed by 0.4 eV per atom on average, and a compound carries its elements' errors in proportion.", "The states at the Fermi level are averaged over about 0.1 eV.", "A label such as In1 counts that element's sites, in the structure's order.", "The formation energy is relative to fcc Sr (ferromagnetic in r²SCAN, unlike the real metal; the moments lower that metal by about 8 meV per Sr atom), fcc Pd (ferromagnetic in r²SCAN, unlike the real metal; the moments lower that metal by about 10 meV per Pd atom) and tetragonal In.", "Our list of phases has no other structure of this formula, so none was compared."], "structure": {"cell": {"a": 9.656, "c": 5.802}, "sites": [["Sr", "2a", 0, 0, 0], ["Pd", "8f", 0.25, 0.25, 0.25], ["In", "8i", 0.3415, 0, 0], ["In", "8j", 0.2773, 0.5, 0]], "relaxed_in": "r²SCAN", "before_relaxation": {"source": "a calculated one from the Alexandria database", "space_group": "I4/mmm", "cell": {"a": 9.76, "c": 5.843}, "sites": [["Sr", "2a", 0, 0, 0], ["Pd", "8f", 0.25, 0.25, 0.25], ["In", "8i", 0.3418, 0, 0], ["In", "8j", 0.2786, 0.5, 0]]}}, "values": {"formation_energy_eV_per_atom": -0.505, "energy_above_hull_meV_per_atom": 66, "cohesive_energy_eV_per_atom": 3.38, "band_gap_eV": 0.0, "states_at_fermi_level_per_eV_per_atom": 0.35, "unenhanced_sommerfeld_coefficient_mJ_per_K2_per_mol_of_atoms": 0.83, "density_g_per_cm3": 8.79, "volume_Å3_per_atom": 20.81, "magnetic_order": "none", "dimensions_of_bonding": 3, "is_polar": false, "nearest_neighbours_Å": {"Pd–In": 2.83, "Sr–In": 3.3}, "neighbours": {"Sr": "12 In (4 at 3.30 and 8 at 3.61 Å) and 8 Pd at 3.71 Å", "Pd": "8 In (4 at 2.83 and 4 at 2.95 Å), 2 Pd at 2.90 Å and 2 Sr at 3.71 Å [icosahedron]", "In1": "4 Pd at 2.95 Å, 9 In (5 at 3.06 to 3.12 and 4 at 3.62 Å) and 1 Sr at 3.30 Å", "In2": "4 Pd at 2.83 Å, 6 In (2 at 3.04, 2 at 3.08 and 2 at 3.12 Å) and 2 Sr at 3.61 Å [distorted icosahedron]"}, "lowest_mixture_of_other_formulas": [{"formula": "Pd2In3", "space_group": "P-3m1", "share_of_atoms": 0.769, "formation_energy_eV_per_atom": -0.556, "structure_is_from": "the Materials Project"}, {"formula": "SrIn2", "space_group": "P6_3/mmc", "share_of_atoms": 0.231, "formation_energy_eV_per_atom": -0.621, "structure_is_from": "the Materials Project"}], "energy_above_that_mixture_meV_per_atom": 66}, "notes_on_the_results": {"notes": ["No lower state came from starting with parallel spins."]}, "run_times": {"relaxation_and_ground_state": ["The learned potential PET-MAD, first guess at the structure, which DFT may not use (13 atoms): 12 s on 4 vCPUs (AMD EPYC).", "r²SCAN single point, 5 runs (13 atoms): from 13 s (32 k-points, spin-polarised) to 32 s (320 k-points) on 4 vCPUs, summing to 98 s.", "r²SCAN relaxation, 2 runs (13 atoms, 4 steps): 11 s (160 k-points) and 14 s (320 k-points) on 16 vCPUs.", "r²SCAN single point with band energies (13 atoms, 160 k-points, bands at 84 k-points): 11 s on 16 vCPUs (AMD EPYC).", "Together these used 17 vCPU-minutes."]}}